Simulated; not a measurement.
{"property": "migration barrier of a dopant or an impurity", "host": "HfO2", "host_structure": "monoclinic", "guest": "Zr", "defect": "interstitial Zr", "charge": 2, "unpaired_electrons": 0, "choice_of_charge": "A rough first look in r²SCAN tried the charges +4, +3 and +2. This one was taken as the lowest of those over part of the gap. It needn't be the stable one at a given Fermi level.", "definition": "The highest point of the lowest path that was found on which the guest can travel without end in at least one direction, counted from the defect's lowest form (a form is a relaxed local minimum), at a fixed charge and spin. As for diffusion in equilibrium, the path needn't pass through that form, though a guest that starts there has to get out of it first. The guest may take a host atom's site while that atom stays beside it (within 3.3 Å for the lowest form, unless the path has a lower one, and about 4.7 Å on the way, or 0.3 Å more in the larger cell). It leaves out the energy to form the defect, and any trapping at others.", "method": "Plane-wave PAW DFT in our DFT code, on the host's r²SCAN lattice, with the supercell fixed and all atoms free. Forms were relaxed from many starts and joined by climbing-image elastic bands, in r²SCAN at 420 eV, in 96 sites with one mean-value k-point. The search then went on from its low forms and hops in 240 sites with the Γ point. In all it took 324 relaxations and 243 bands in r²SCAN. r²SCAN's barrier is from single points on the deciding structures, at 520 eV with one mean-value k-point. HSE06's adds to each of those the change from r²SCAN to HSE06 in the 96-site cell, where both relaxed the forms and the bands. HSE06 had no search of its own. The barrier has no spin polarisation. Single points at 420 eV, with the searches' k-points, then tested the lowest form and the highest saddle against r²SCAN's triplet and, if that lay under 2.5 eV above, against a start with opposite spins. Warnings about magnetism can come from those. A charged cell has a uniform background, and no correction, which would nearly cancel in a barrier. There is no zero-point, thermal, spin–orbit or added dispersion term.", "known_errors": "Against measured barriers of interstitials, r²SCAN missed 13 in covalent semiconductors, mostly silicon, by 0.11 eV on average (at worst 0.75 too low); 5 of H, Li and He in TiO₂, SnO₂ and In₂O₃ by 0.42 eV on average (at worst 1.15 too low); and 10 loosely measured ones, most in nitrides, by 0.43 eV on average (at worst 1.15 too low). HSE06 did about as well. None was of a halogen or in HfO₂, ZrO₂ or Al₂O₃, and a measured barrier can include trapping or be along a harder direction. The search can miss a lower form or path. A second one, with other random starts and twice the effort, moved 3 of 97 barriers by over 0.1 eV. VASP, on the same structures, came within 0.02 eV of 18 r²SCAN barriers of closed-shell defects in hosts with a gap, on average, and 0.11 at worst.", "migration_barrier_eV": {"r2SCAN": 2.36, "HSE06": 2.39}, "r2SCAN_barrier_is_for_travel": "along [1 0 1]", "directions": {"about": "These are r²SCAN's as relaxed, and those by extent count from form A. Directions and planes are in the conventional cell, and stand for their equivalents, which together may span more dimensions than one path does. All but the lowest had a lighter search, and so are upper bounds.", "r2SCAN_barriers_by_extent_of_travel_eV": {"along [1 0 1]": 2.36, "within the (0 1 0) plane": 2.53, "in all three dimensions": 2.63}}, "path": {"about": "Structures and energies here are r²SCAN's as relaxed, before the final single points, and energies count from form A. A letter stands for all of a form's copies by symmetry, and a hop may be taken either way. Up to five of the lowest forms are listed, with those on the path. Other atoms than those named may lie well off their sites.", "forms": {"A": {"r2SCAN_energy_eV": 0.0, "is": "Zr between the sites. Nearest to the guest are 4 O at 2.06 to 2.12 Å and 2 O at 2.46 Å."}, "B": {"r2SCAN_energy_eV": 0.0, "is": "Zr between the sites. Nearest to the guest are 5 O at 2.13 to 2.19 Å, 2 O at 2.48 to 2.51 Å and 1 Hf at 2.55 Å."}, "C": {"r2SCAN_energy_eV": 0.19, "is": "Zr 0.4 Å from a site of Hf, with a displaced Hf atom 2.5 Å from it. Nearest to the guest are 7 O at 2.06 to 2.33 Å and 1 Hf at 2.54 Å."}, "D": {"r2SCAN_energy_eV": 0.19, "is": "Zr 0.4 Å from a site of Hf, with a displaced Hf atom 2.6 Å from it. Nearest to the guest are 7 O at 2.08 to 2.33 Å and 1 Hf at 2.57 Å."}, "E": {"r2SCAN_energy_eV": 0.3, "is": "Zr on a site of Hf, with a displaced Hf atom 2.7 Å from it. Nearest to the guest are 7 O at 2.08 to 2.32 Å."}, "F": {"r2SCAN_energy_eV": 1.73, "is": "Zr between the sites. Nearest to the guest are 7 O at 2.09 to 2.50 Å."}, "G": {"r2SCAN_energy_eV": 2.05, "is": "Zr between the sites, with a displaced Hf atom 2.7 Å from it. Nearest to the guest are 2 O at 1.96 to 1.98 Å and 4 O at 2.21 to 2.36 Å."}}, "hops": [{"hop": 1, "between": ["B", "A"], "largest_moves": "Zr by 0.6 Å", "r2SCAN_energies_along_it_eV": [0.0, 0.02, 0.02, 0.02, 0.0]}, {"hop": 2, "between": ["B", "F"], "largest_moves": "Hf by 1.5 Å and Zr by 1.1 Å", "r2SCAN_energies_along_it_eV": [0.0, 0.56, 1.26, 1.83, 2.08, 1.73]}, {"hop": 3, "between": ["F", "D"], "largest_moves": "Zr by 2.0 Å", "r2SCAN_energies_along_it_eV": [1.73, 2.36, 1.89, 0.78, 0.32, 0.19], "is_the_highest": true, "its_moments_or_occupations_change_on_the_way": true}, {"hop": 4, "between": ["D", "G"], "largest_moves": "Hf by 1.3 Å and Zr by 0.8 Å", "r2SCAN_energies_along_it_eV": [0.19, 0.23, 0.65, 1.59, 2.31, 2.05]}, {"hop": 5, "between": ["G", "G"], "largest_moves": "Zr by 1.5 Å", "r2SCAN_energies_along_it_eV": [2.05, 2.29, 2.3, 2.21, 2.05]}], "a_sequence_of_hops_that_repeats": [1, 2, 3, 4, 5, 4, 3, 2, 1], "at_the_highest_saddle": "Nearest to the guest are 5 O at 1.97 to 2.23 Å."}, "other_spins_with_energies_over_this_lowest_form": [{"unpaired_electrons": 2, "lowest_form_eV": {"r2SCAN": 0.12, "HSE06": 0.1}, "top_of_its_path_eV": {"r2SCAN": 2.67, "HSE06": 2.66}}], "r2SCAN_as_relaxed_by_sites_in_the_supercell_eV": {"96": 2.51, "240": 2.36, "96, for the larger cell's form and saddle": 2.51}, "structures": {"about": "The cells are the host's r²SCAN ones. The atoms are those within 4.5 Å of the guest, in Å from it, as r²SCAN relaxed them. The saddle needn't lie beside the lowest form.", "space_group": "P2_1/c (14)", "conventional_cell_ang": [[5.114, 0.0, 0.0], [0.0, 5.182, 0.0], [-0.871, 0.0, 5.223]], "supercell_ang": [[-3.373, 10.363, -10.446], [3.373, 10.363, 10.446], [14.471, 0.0, 5.223]], "lowest_form": ["Zr 0.00 0.00 0.00", "O -0.07 0.92 -1.84", "O 0.07 -0.92 1.84", "O 0.56 -1.83 -0.92", "O -0.56 1.83 0.92", "O -2.14 -1.20 0.11", "O 2.15 1.20 -0.10", "Hf -1.89 0.24 1.76", "Hf 1.89 -0.24 -1.76", "O -2.79 1.27 -0.09", "O 2.79 -1.27 0.09", "Hf -1.32 2.54 -1.11", "Hf 1.32 -2.54 1.11", "Hf -1.24 -2.86 -1.12", "Hf 1.24 2.86 1.12", "O -1.84 -1.31 -2.50", "O 1.84 1.32 2.50", "O -0.46 -3.46 0.81", "O 0.46 3.46 -0.81", "O 0.97 -0.84 -3.50", "O -0.97 0.84 3.50", "Hf -3.44 -0.19 -1.54", "Hf 3.44 0.19 1.54", "Hf -0.81 0.23 -3.75", "Hf 0.81 -0.23 3.75", "O -2.37 1.37 -2.72", "O 2.37 -1.37 2.72", "O -2.79 -1.35 2.77", "O 2.79 1.35 -2.77", "O -3.36 1.42 2.59", "O 3.37 -1.42 -2.58"], "highest_saddle": ["Zr 0.00 0.00 0.00", "O 0.28 -1.40 -1.36", "O -0.47 -1.08 1.66", "O -0.34 1.49 -1.48", "O 1.79 1.09 -0.44", "O -0.87 1.53 1.36", "O 2.14 -1.40 0.59", "Hf -2.57 0.22 1.04", "Hf 0.69 2.75 0.31", "Hf 1.19 0.42 -2.59", "Hf 0.68 -2.87 0.27", "Hf 0.28 0.43 3.11", "O 1.43 1.85 2.19", "O -2.28 -0.72 -2.17", "O -2.72 -1.69 0.56", "Hf 3.56 -0.03 -0.16", "O -3.39 1.11 -0.47", "O 2.87 -0.63 -2.10", "Hf -1.15 -2.19 -2.80", "O 1.92 -0.74 3.26", "Hf -1.98 -2.36 2.54", "O -0.50 -3.75 -1.34", "O 0.46 -1.06 -3.86", "O -0.93 -3.79 1.29", "O 0.00 4.05 -1.14", "Hf -1.12 2.98 -2.79", "O 1.42 -3.37 2.15", "O -0.01 1.46 -4.07", "O 2.31 1.94 -3.11", "O -3.07 -0.61 3.04", "Hf -1.95 3.07 2.50", "O 2.42 3.65 0.58", "O -0.88 -1.18 4.17", "O -1.34 1.54 3.94", "O -0.40 4.17 1.48"]}, "warnings_in_any_run_including_those_set_aside": {"cutoff_below_recommended": "The cutoff of 420 eV is below the recommended 500 eV.", "changed_orbitals": "An atom's p, d or f electrons moved to other orbitals or atoms between two SCF runs.", "neb_electronic_states": "The barrier may be based on energies from two different electronic states.", "neb_end_point": "The last end point is at least 1.618 eV higher than another geometry on the same side of the energy maximum, so the barrier from this end point is underestimated.", "changed_spin": "The magnetic moment of an atom or the cell changed by 0.5 Bohr magnetons between two SCF runs.", "lost_moment": "At the first end point and image 3 and image 4 and the last end point: An atom or the cell lost its initial magnetic moment.", "barrier_in_doubt": "The path is highest at an end point, so it has no barrier, to the accuracy of force_tolerance."}, "run_times": ["a first look at one charge, with several r²SCAN relaxations side by side, in our DFT code (97 atoms): 870 s on 16 vCPUs (AMD EPYC).", "a stretch of the search, which is many r²SCAN relaxations and elastic bands, in our DFT code, 22 runs (97 to 241 atoms): 1,046 to 9,189 s each on 16 vCPUs (AMD EPYC).", "r²SCAN single point, in our DFT code, 6 runs (97 atoms): 17 to 51 s each on 16 vCPUs (AMD EPYC).", "r²SCAN single point, at the higher cutoff and on the finer mesh, in our DFT code, 15 runs (241 atoms): 129 to 318 s each on 16 vCPUs (AMD EPYC).", "relaxations in r²SCAN and then in HSE06, in our DFT code, 4 runs (97 atoms): 181 to 388 s each on 16 vCPUs (AMD EPYC).", "elastic bands in r²SCAN and then in HSE06, with their ends' relaxations, in our DFT code, 11 runs (97 atoms): 1,000 to 4,017 s each on 16 vCPUs (AMD EPYC).", "HSE06 single point, in our DFT code, 2 runs (97 atoms): 102 to 262 s each on 16 vCPUs (AMD EPYC).", "r²SCAN single points that test a closed shell against spin-polarised states, in our DFT code (241 atoms): 467 s on 16 vCPUs (AMD EPYC).", "r²SCAN and HSE06 single points that test a closed shell against spin-polarised states, in our DFT code, 2 runs (97 atoms): 693 to 837 s each on 16 vCPUs (AMD EPYC)."]}